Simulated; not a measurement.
{"formula": "Sr2AuZn4Al3", "space_group": "P-4m2", "property": "electric field gradients and quadrupole couplings", "method": {"name": "r²SCAN", "program": "dft", "known_error": "These runs use's own PAW data, which differ from the ground state's."}, "notes": ["The gradients are for atoms at rest. Vzz is the tensor's principal value of largest size. A coupling is the size of eQVzz/h, for the isotope's tabulated quadrupole moment Q (Stone, IAEA, INDC(NDS)-0833, 2021). A site's number counts its element's sites in the structure's order.", "Spin–orbit coupling is left out, which can move the gradients at and beside Au. In our tests it moved some heavy elements' by next to nothing, and Bi's in Bi₂Se₃ by over half."], "values": {"sites": {"Sr": {"Vzz_1e21_V_per_m2": 1.19, "asymmetry": 0.31, "isotope": "87Sr", "quadrupole_coupling_size_MHz": 8.76, "highest_NQR_line_MHz": 1.45}, "Au": {"Vzz_1e21_V_per_m2": 13.3, "asymmetry": 0.0, "Vzz_axis": "along c", "isotope": "197Au", "quadrupole_coupling_size_MHz": 176, "highest_NQR_line_MHz": 87.9}, "Zn1": {"Vzz_1e21_V_per_m2": -2.69, "asymmetry": 0.0, "isotope": "67Zn", "quadrupole_coupling_size_MHz": 7.93, "highest_NQR_line_MHz": 2.38}, "Zn2": {"Vzz_1e21_V_per_m2": -2.13, "asymmetry": 0.0, "isotope": "67Zn", "quadrupole_coupling_size_MHz": 6.29, "highest_NQR_line_MHz": 1.89}, "Zn3": {"Vzz_1e21_V_per_m2": 1.43, "asymmetry": 0.42, "isotope": "67Zn", "quadrupole_coupling_size_MHz": 4.21, "highest_NQR_line_MHz": 1.22}, "Al1": {"Vzz_1e21_V_per_m2": -1.28, "asymmetry": 0.0, "isotope": "27Al", "quadrupole_coupling_size_MHz": 4.52, "highest_NQR_line_MHz": 1.36}, "Al2": {"Vzz_1e21_V_per_m2": 0.39, "asymmetry": 0.44, "isotope": "27Al", "quadrupole_coupling_size_MHz": 1.39, "highest_NQR_line_MHz": 0.401}}}, "structure": {"cell": {"a": 4.408, "c": 10.722}, "sites": [["Sr", "2g", 0, 0.5, 0.2502], ["Au", "1a", 0, 0, 0], ["Zn", "1c", 0.5, 0.5, 0.5], ["Zn", "1d", 0, 0, 0.5], ["Zn", "2g", 0, 0.5, 0.8677], ["Al", "1b", 0.5, 0.5, 0], ["Al", "2g", 0, 0.5, 0.6273]], "relaxed_in": "r²SCAN", "starting_structure": "a calculated one from the Alexandria database"}, "ground_state": {"method": "r²SCAN", "program": "dft", "energy_above_hull_meV_per_atom": 83, "magnetic_order": "none"}, "notes_on_the_results": {"notes": ["By Löwdin's projections in the DFT code, Au's d orbitals hold 9.69 electrons, and dxy + dx²−y² − (dxz + dyz)/2 − dz² is −0.02, with z along the axis of Vzz. These counts move charge from anions to cations, so they compare only between sites with like neighbours, and to about 0.03 electron. A positive imbalance makes Vzz more positive, but uneven p orbitals, which aren't counted, often outweigh it.", "The gradient at Au is less sure than the known error says. Those of linear gold(I) were 11 to 38% too small, and those of square-planar gold(III) up to 1.9 mm/s off, most of all where the measured one is near zero.", "At Sr, Zn1, Zn2, Zn3, Al1 and Al2, a coarser mesh of k-points may change the gradient by up to a quarter, or by 0.04 × 10²¹ V/m² where it is small."]}, "run_times": {"this_property": ["r²SCAN single point with electric field gradients (10 atoms, 1,960 k-points): 2.9 min on 4 vCPUs (Intel Xeon).", "r²SCAN single point with electric field gradients on a coarser k-mesh as a check (10 atoms, 968 k-points): 81 s on 4 vCPUs (Intel Xeon).", "r²SCAN single point (10 atoms, 432 k-points): 27 s on 4 vCPUs (AMD EPYC).", "Together these used 19 vCPU-minutes."]}}